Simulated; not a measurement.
{"formula": "La3Rh2Ir7", "space_group": "R-3m", "property": "electric field gradients and quadrupole couplings", "method": {"name": "r²SCAN", "program": "dft", "known_error": "These runs use's own PAW data, which differ from the ground state's."}, "notes": ["The gradients are for atoms at rest. Vzz is the tensor's principal value of largest size. A coupling is the size of eQVzz/h, for the isotope's tabulated quadrupole moment Q (Stone, IAEA, INDC(NDS)-0833, 2021). A site's number counts its element's sites in the structure's order.", "Spin–orbit coupling is left out, which can move the gradients at and beside Ir. In our tests it moved some heavy elements' by next to nothing, and Bi's in Bi₂Se₃ by over half."], "caution": "Some of these results are doubtful; see the notes after them.", "structure": {"cell": {"a": 5.361, "c": 26.585}, "sites": [["La", "3a", 0, 0, 0], ["La", "6c", 0, 0, 0.1395], ["Rh", "6c", 0, 0, 0.3319], ["Ir", "3b", 0, 0, 0.5], ["Ir", "18h", 0.165, 0.835, 0.4137]], "relaxed_in": "r²SCAN", "starting_structure": "a calculated one from the Alexandria database"}, "values": {"sites": {"La1": {"Vzz_1e21_V_per_m2": 12.1, "asymmetry": 0.0, "isotope": "139La", "quadrupole_coupling_size_MHz": 60.0, "highest_NQR_line_MHz": 12.9}, "La2": {"Vzz_1e21_V_per_m2": 0.37, "asymmetry": 0.0, "isotope": "139La", "quadrupole_coupling_size_MHz": 1.85, "highest_NQR_line_MHz": 0.396}, "Rh": {"Vzz_1e21_V_per_m2": -4.9, "asymmetry": 0.0}, "Ir1": {"Vzz_1e21_V_per_m2": -18.0, "asymmetry": 0.0, "Vzz_axis": "along c", "isotope": "191Ir", "quadrupole_coupling_size_MHz": 355, "highest_NQR_line_MHz": 178}, "Ir2": {"Vzz_1e21_V_per_m2": -18.7, "asymmetry": 0.23, "Vzz_axis": "at 37° to its shortest bond (to Rh)", "isotope": "191Ir", "quadrupole_coupling_size_MHz": 369, "highest_NQR_line_MHz": 186}}}, "ground_state": {"method": "r²SCAN", "program": "dft", "energy_above_hull_meV_per_atom": 0, "magnetic_order": "none"}, "notes_on_the_results": {"notes": ["By Löwdin's projections in the DFT code, Ir1's d orbitals hold 7.96 electrons, and dxy + dx²−y² − (dxz + dyz)/2 − dz² is +0.29, with z along the axis of Vzz; Ir2's d orbitals hold 7.92 electrons, and dxy + dx²−y² − (dxz + dyz)/2 − dz² is +0.24, with z along the axis of Vzz. These counts move charge from anions to cations, so they compare only between sites with like neighbours, and to about 0.03 electron. A positive imbalance makes Vzz more positive, but uneven p orbitals, which aren't counted, often outweigh it.", "The gradient at Ir1 and Ir2 is less sure than the known error says.", "At La1, La2 and Rh, a coarser mesh of k-points may change the gradient by up to a quarter, or by 0.04 × 10²¹ V/m² where it is small."]}, "run_times": {"this_property": ["r²SCAN single point with electric field gradients (12 atoms, 864 k-points): 92 s on 4 vCPUs (Intel Xeon).", "r²SCAN single point with electric field gradients on a coarser k-mesh as a check (12 atoms, 500 k-points): 2.1 min on 4 vCPUs (Intel Xeon).", "r²SCAN single point (12 atoms, 500 k-points): 38 s on 4 vCPUs (AMD EPYC).", "Together these used 17 vCPU-minutes."]}}